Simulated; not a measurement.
{"formula": "TiN", "space_group": "Fm-3m", "property": "the optical frequencies, with the atoms that move in each", "method": {"name": "lattice dynamics at Γ, starting from the crystal as relaxed in optB86b-vdW", "program": "VASP 6.6.1", "run_in": "optB86b-vdW", "as_run": ["VASP calculated the vibrations at Γ from displacements in optB86b-vdW, for the relaxed crystal."], "in_general": "The harmonic frequencies at the zone centre of the primitive cell are calculated in the ground state's own method and magnetic order, for a metal or an insulator. They leave out the longitudinal shift, anharmonicity and the rest of the zone, so they can't show that a crystal is stable. Against 15 or more crystals' measurements, r²SCAN's and HSE06's highest frequency was typically 2 or 3% off, more if soft. Our DFT code gives the force constants, or VASP the forces on displaced atoms, from which our own scripts take them. The scripts impose the crystal's symmetry and the acoustic sum rule, and find the modes."}, "notes": ["VASP calculated the vibrations at Γ from displacements in optB86b-vdW, for the relaxed crystal."], "structure": {"cell": {"a": 4.226}, "sites": [["Ti", "4a", 0, 0, 0], ["N", "4b", 0.5, 0.5, 0.5]], "relaxed_in": "optB86b-vdW", "starting_structure": "a measured one from the Crystallography Open Database"}, "values": {"lowest_optical_vibration_at_Γ_in_cm⁻¹": 528, "highest_vibration_at_Γ_without_the_longitudinal_shift_in_cm⁻¹": 528}, "notes_on_the_results": {"notes": ["Optical vibrations at Γ in cm⁻¹: 528 (×3). Its kinetic energy is 77% N and 23% Ti.", "Each element's frequency in cm⁻¹, if one of its atoms moved in every primitive cell, all in step, with the other atoms held, as a root mean square over sites and directions: Ti 251 and N 464. That leaves out the forces between an atom and its own copies, the nearest 3.0 Å away, so an atom that moved alone could be far faster. The root mean square of all the frequencies at Γ, with the three acoustic ones as zero, is 373 cm⁻¹."]}, "run_times": {"this_calculation": ["VASP, optB86b-vdW forces in one displaced cell for Γ phonons, 2 runs (2 atoms, 22×22×22 k-mesh): 58 to 64 s each on 16 vCPUs (Intel Xeon)."]}}